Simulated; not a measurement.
{"formula": "Ba6Au5As", "space_group": "Immm", "property": "orbital make-up of the electronic states", "method": {"name": "r²SCAN, with Löwdin's projections of the states", "program": "our DFT code", "known_error": "In our tests on 61 crystals, our DFT code and VASP agreed within 0.05 eV on a centre and 1 point on a share nine times in ten, but another choice of orbitals often changes a share by 10 to 60% of itself, and typically moves a centre by 0.1 eV, or by 0.3 for an early metal's d and 0.7 for a metal's p."}, "notes": ["Our DFT code projects the states on free atoms' orbitals, made orthogonal by Löwdin's method, and our own script averages over energy, so counts and shares are approximate.", "A shell's centre is the mean energy of the middle 80% of its filled states, over all its element's atoms, and its marks are the means around their 10% and 90% points. Its count includes its share of the bonds, so a formally empty shell has one too.", "Energies are from the Fermi level, and states are counted down to −12 eV, or −17 for Ba 5p, As 4s and As 4p. A shell may have gaps between its marks, so its centre is a mean and needn't be a level. Weight in a distant band can pull a mark far out, and the centre too.", "Densities of states are of both spins, and are converged to about 5%, except beside narrow peaks and in dips. Those at the Fermi level are averaged over about 0.1 eV, so beside a steep edge they take in its tail.", "The rest of the states lies in shells that aren't named, such as most elements' outer s, or in no orbital, as between the atoms. Most metals' empty p shells aren't projected on, so their neighbours' counts and shares take in part of that weight.", "The empty d shell of Ba is projected on for the shares, and not for the counts.", "The d shell of Ba is wide enough to take in part of the neighbours' states, so its weight at the Fermi level can be too high.", "These states are calculated without spin–orbit coupling, which would split Au 5d and Ba 5p."], "values": {"filled_shells": {"Ba 5p": {"electrons_per_atom": 6.0, "centre_eV": -14.29, "lower_mark_eV": -14.7, "upper_mark_eV": -14.0}, "Au 5d": {"electrons_per_atom": 9.9, "centre_eV": -4.52, "lower_mark_eV": -4.8, "upper_mark_eV": -4.2}, "As 4s": {"electrons_per_atom": 1.8, "centre_eV": -9.88, "lower_mark_eV": -10.5, "upper_mark_eV": -9.4}, "As 4p": {"electrons_per_atom": 4.9, "centre_eV": -1.79, "lower_mark_eV": -3.1, "upper_mark_eV": -1.3}}, "states_at_the_fermi_level_per_eV_per_atom": 0.71, "mean_states_per_eV_per_atom_in_ranges_from_the_fermi_level": {"−1.5 to 0 eV": 0.28, "−0.3 to 0 eV": 0.69, "0 to 0.3 eV": 0.68, "0 to 1.5 eV": 0.77}, "shares_at_the_fermi_level_percent": {"Ba 5d": 63, "As 4p": 3, "Au 5d": 2, "the rest": 31}, "states_at_the_fermi_level_per_eV_per_atom_of_its_element": {"Ba 5d": 0.9, "Au 5d": 0.041, "As 4s": 0.021, "As 4p": 0.25}}, "structure": {"cell": {"a": 5.624, "b": 7.98, "c": 17.036}, "sites": [["Ba", "4g", 0, 0.258, 0], ["Ba", "8l", 0, 0.2469, 0.3361], ["Au", "2b", 0, 0.5, 0.5], ["Au", "4i", 0, 0, 0.1671], ["Au", "4j", 0.5, 0, 0.3257], ["As", "2c", 0.5, 0.5, 0]], "relaxed_in": "r²SCAN", "starting_structure": "a calculated one from the Alexandria database"}, "ground_state": {"method": "r²SCAN", "program": "our DFT code", "energy_above_hull_meV_per_atom": 43, "magnetic_order": "none"}, "notes_on_the_results": {"notes": ["Within 1.5 eV of the Fermi level the density of states, per eV and atom and averaged over about 0.1 eV, is highest (1.23) at +1.25 eV. Within 1.5 eV of the Fermi level it is lowest (0.013) at −1.10 eV."]}, "run_times": {"this_property": ["Our DFT code, r²SCAN single point with density of states, 2 runs (12 atoms, 7×7×7 k-mesh, 12×12×12 k-mesh for the density of states): 67 to 70 s each on 16 vCPUs (AMD EPYC).", "Of these, the runs added for the analysis of the shells (methods run: r²SCAN) used 19 vCPU-minutes.", "Of these, the runs added for the analysis of the Fermi level (methods run: r²SCAN) used 18 vCPU-minutes.", "A calculation may also rest on runs that weren't added for it."]}}